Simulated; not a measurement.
{"case": "Cl as an interstitial at the interface of PtSi(001) on Si(001)", "method": "The results below are calculated by density functional theory, and not measured. Each follows the name of its functional. The learned potential PET-MAD relaxed 357 starting structures. From its lowest, the roomiest holes, forms found in other regions and displacements of the best, r²SCAN in our DFT code (PAW, 500 eV, Gaussian smearing of 0.1 eV) relaxed 39 to 0.02 eV/Å on a shifted 2×2 k-mesh, and gave the listed sites' values on 4×4. The slab has a dipole correction. Its two ends are held, at the distance that PET-MAD's relaxation or else the clean cell gave, unless r²SCAN's stress across it was over 0.3 GPa and so reset that. HSE06, also in our DFT code, ran on the whole cell at r²SCAN's structures. Its value is its difference from r²SCAN on 2×2, added to r²SCAN's. Taking that on 2×2 with another shift instead moves the energies and shifts that are given by up to 0.02 eV. Band edges are the bulk crystal's in the same functional, placed in the cell by the potential at its atoms. A site has spin only where a moment is given. Nothing has spin–orbit coupling.", "check_against_measurements": "This method failed its check against measurements: r²SCAN missed 14 segregation and partition energies at silicides and germanides by 0.46 eV (root mean square), against 0.28 eV for guessing zero, though nearly all of those rest on one study each and about half weren't at equilibrium. Its shifts at the lowest site missed 22 measured changes in the effective barrier, mostly at unknown densities of dopant, by 0.26 eV, against 0.29 eV for guessing no change, and had the right sign for only 11 of the 15 that were 0.1 eV or more. No measurement tested the segregation energy from the semiconductor's interior, which site is lowest, the barriers themselves, or any value in HSE06 or at the lower density.", "numerical_checks": "In 24 cases at contacts, r²SCAN single points in VASP came within 0.08 eV of our DFT code's for one segregation energy each and any shift, and a finer k-mesh moved those by up to 0.04 eV. A longer search found no lower site for that energy but for a form of Se in Si that only a dense sheet can take. A slab thinner by a fifth moved four dopants' energies at one contact by up to 0.07 eV from the semiconductor's interior and 0.13 eV from the metal's.", "limits": "This is one ordered interface at 0 K, with one dopant atom in each cell. It has no steps, dislocations, vacancies, clusters or second phases, which can dominate a real sample, and nothing tests whether so much of the dopant would dissolve.", "interface": "Calculated figures here are r²SCAN's, unless another method is named. PtSi (MnP type, space group Pnma, with a = 5.61, b = 3.61 and c = 5.95 Å before straining) is laid with its (001) face on Si(001), and its [0 1 0] direction along the semiconductor's [1 0 0]. The semiconductor has r²SCAN's own lattice, and the contact is strained to fit it, by +0.5% along that direction and −3.0% across it. That leaves it under a mean compression of 2.9 GPa, which a relaxed film lacks. That stress raises a dopant's energy inside the contact by about 0.09 eV for each 5 Å³ that it adds, and does the opposite for one that shrinks the crystal. This orientation was picked because it fits a small cell, and needn't be the one in which a real film grows. Inside the contact, atoms have relaxed 0.07 Å (root mean square) off the strained crystal's sites. The Si ends in a plane of 8 Si, with 2 bonds between those atoms. The next plane has 2 Si, and the one over it 6 Si. The bonds from the semiconductor to the contact, up to 1.2 times the sum of the covalent radii, are 10 Si–Si of 2.32 to 2.49 Å and 2 Si–Pt of 2.44 Å. The contact lacks 1 Pt, whose site 2.6 Å over the boundary is empty. The slab has 29 Å of the semiconductor under 15 Å of the contact. The contact's far face is held on the strained crystal's sites, and is bare. Hydrogen closes every bond of the semiconductor's far face. The learned potential PET-MAD searched over where each crystal ends and how the two lie, with single atoms of Pt and Si added or removed, and r²SCAN relaxed 10 of its lowest structures. The lowest of those was taken. Short anneals with that potential then found no lower arrangement of the same atoms. The search may have missed a lower structure, and kept only abrupt ones, so any mixing or further reaction of the two crystals is left out. The structure wasn't compared with a measured one.", "definitions": "The segregation energy is that of the cell with Cl on the lowest site found at the interface, less that with it on the lowest found in one side's interior, both as an interstitial. It is negative where the dopant prefers the interface, which reaches from about 2.7 Å under the boundary to 3.6 Å over it. The boundary is the height at which Si, below, meets PtSi. The energies in sites count from that lowest site at the interface. Every cell is neutral and has one dopant, so in an interior too the dopants form a sheet. Its carriers can pass to the other side, 1 to 2 nm away, so that reference isn't a bulk crystal's at a set Fermi level. The shift is the doped cell's barrier for electrons less the clean cell's, from the electrostatic potential at the deep atoms of each side, so that it includes any band bending in the first 1 to 2 nm. The barrier for holes changes by as much the other way. A barrier lies between the Fermi level and a band edge of bulk Si, and is negative where the Fermi level is in that band. Cl was also tried in place of Pt or Si, with DFT only where the potential put that near the lowest. Sites that replace different atoms are compared at the chemical potentials that the crystals Si and PtSi set.", "warnings": ["There is no value at a lower density, so how far the results are from a lone dopant's is untested.", "Some of these results are doubtful; see the notes after them."], "dopant_density_in_1e14_per_cm2": 0.84, "segregation_energy_eV": {"from the interior of Si": {"r2SCAN": -3.17, "HSE06": -3.04}, "from the interior of PtSi": {"r2SCAN": -4.56, "HSE06": -4.94}}, "electron_barrier_shift_eV": {"r2SCAN": -0.06, "HSE06": -0.11}, "lowest_site_at_the_interface": {"relaxed_in": "r2SCAN", "place": "the interface", "sort": "as an interstitial", "height_over_the_boundary_A": -0.2, "neighbours": "2 Si at 2.15 to 2.60 Å and 1 Pt at 2.68 Å", "largest_move_of_another_atom_A": 0.7}, "partition_energy_eV": {"inside PtSi less inside Si": {"r2SCAN": 1.38, "HSE06": 1.9}}, "barriers_eV": {"r2SCAN": {"clean": {"for electrons": 0.75, "for holes": 0.03}, "doped": {"for electrons": 0.69, "for holes": 0.09}}, "HSE06": {"clean": {"for electrons": 1.0, "for holes": 0.15}, "doped": {"for electrons": 0.89, "for holes": 0.26}}}, "over_all_sorts_of_site_in_r2SCAN": {"lowest_sort": {"at the interface": "in place of Pt", "inside Si": "as an interstitial", "inside PtSi": "in place of Si"}, "segregation_energy_eV": {"from the interior of Si": -3.34, "from the interior of PtSi": -3.23}, "electron_barrier_shift_eV": -0.02}, "sites": [{"relaxed_in": "r2SCAN", "place": "the interior of Si", "sort": "as an interstitial", "height_over_the_boundary_A": -15.0, "neighbours": "2 Si at 2.15 to 2.16 Å", "largest_move_of_another_atom_A": 0.8, "counts_as_the_interface": false, "energy_eV": {"r2SCAN": 3.17, "HSE06": 3.04}, "raises_the_upper_ends_levels_against_the_lowers_by_eV": {"r2SCAN": 0.85}}, {"relaxed_in": "r2SCAN", "place": "the interior of Si", "sort": "as an interstitial", "height_over_the_boundary_A": -14.4, "neighbours": "2 Si at 2.15 to 2.16 Å", "largest_move_of_another_atom_A": 0.8, "counts_as_the_interface": false, "energy_eV": {"r2SCAN": 3.18}, "raises_the_upper_ends_levels_against_the_lowers_by_eV": {"r2SCAN": 0.85}}, {"relaxed_in": "r2SCAN", "place": "the interface", "sort": "as an interstitial", "height_over_the_boundary_A": -0.8, "neighbours": "2 Si at 2.23 to 2.36 Å", "largest_move_of_another_atom_A": 1.3, "counts_as_the_interface": true, "energy_eV": {"r2SCAN": 0.73}, "electron_barrier_shift_eV": {"r2SCAN": -0.18}}, {"relaxed_in": "r2SCAN", "place": "the interface", "sort": "as an interstitial", "height_over_the_boundary_A": -0.6, "neighbours": "2 Si at 2.21 to 2.32 Å and 1 Pt at 2.83 Å", "largest_move_of_another_atom_A": 0.8, "counts_as_the_interface": true, "energy_eV": {"r2SCAN": 0.57}, "electron_barrier_shift_eV": {"r2SCAN": -0.26}}, {"relaxed_in": "r2SCAN", "place": "the interface", "sort": "as an interstitial", "height_over_the_boundary_A": -0.2, "neighbours": "2 Si at 2.15 to 2.60 Å and 1 Pt at 2.68 Å", "largest_move_of_another_atom_A": 0.7, "counts_as_the_interface": true, "energy_eV": {"r2SCAN": 0.0, "HSE06": 0.0}, "electron_barrier_shift_eV": {"r2SCAN": -0.06, "HSE06": -0.11}}, {"relaxed_in": "r2SCAN", "place": "the interface", "sort": "as an interstitial", "height_over_the_boundary_A": -0.1, "neighbours": "2 Si at 2.15 to 2.52 Å and 1 Pt at 2.73 Å", "largest_move_of_another_atom_A": 0.8, "counts_as_the_interface": true, "energy_eV": {"r2SCAN": 0.28}, "electron_barrier_shift_eV": {"r2SCAN": -0.01}}, {"relaxed_in": "r2SCAN", "place": "the interface", "sort": "in place of Pt", "height_over_the_boundary_A": 0.0, "neighbours": "2 Si at 2.15 to 2.44 Å", "replaces_atom": 229, "moved_off_that_site_A": 2.2, "counts_as_the_interface": true, "energy_eV": {"r2SCAN": -0.17, "HSE06": -0.22}, "electron_barrier_shift_eV": {"r2SCAN": -0.02, "HSE06": -0.05}}, {"relaxed_in": "r2SCAN", "place": "the interior of PtSi", "sort": "as an interstitial", "height_over_the_boundary_A": 6.5, "neighbours": "1 Si at 2.11 Å and 2 Pt at 2.51 to 2.64 Å", "largest_move_of_another_atom_A": 2.3, "counts_as_the_interface": false, "energy_eV": {"r2SCAN": 4.56, "HSE06": 4.94}}, {"relaxed_in": "r2SCAN", "place": "the interior of PtSi", "sort": "in place of Si", "height_over_the_boundary_A": 7.0, "neighbours": "4 Pt at 2.48 to 2.94 Å", "replaces_atom": 282, "moved_off_that_site_A": 0.7, "largest_move_of_another_atom_A": 0.6, "counts_as_the_interface": false, "energy_eV": {"r2SCAN": 3.06}}], "change_in_an_electrons_potential_energy": {"about": "In r²SCAN, with the dopant on that lowest site: the median over the other atoms in slices of 4 Å, against the deep atoms of Si.", "height_over_the_boundary_A": [-29, -27, -22, -18, -14, -10, -6, -2, 2, 6, 10, 14], "eV": [0.0, 0.0, 0.0, 0.0, 0.0, -0.01, -0.02, -0.02, 0.04, 0.06, 0.06, 0.05]}, "structures": {"about": "Cartesian positions in Å, both relaxed in r²SCAN. The doped one has the lowest site at the interface, and began from PET-MAD's relaxed structure. Atoms count from 1.", "cell": [[7.6993, 7.6993, 0.0], [-7.6993, 7.6993, 0.0], [0.0, 0.0, 58.7705]], "boundary_z": 37.02, "held_atoms": [1, 2, 9, 10, 17, 18, 25, 26, 33, 34, 41, 42, 49, 50, 57, 58, 65, 66, 67, 68, 69, 70, 71, 72, 73, 74, 75, 76, 77, 78, 79, 80, 245, 246, 247, 248, 258, 259, 260, 261, 271, 272, 273, 274, 284, 285, 286, 287, 297, 298, 299, 300, 310, 311, 312, 313], "clean": ["Si 7.388 7.701 7.873", "Si 0.037 1.927 9.159", "Si -5.742 5.777 10.518", "Si -5.779 7.702 11.878", "Si 3.845 11.553 13.239", "Si -3.850 5.779 14.600", "Si -1.925 1.930 15.961", "Si -1.925 3.855 17.322", "Si -0.311 3.851 7.873", "Si 0.037 5.776 9.159", "Si -5.742 9.627 10.518", "Si 1.921 3.853 11.878", "Si -3.854 7.703 13.239", "Si -3.850 9.629 14.600", "Si -1.925 5.780 15.960", "Si -1.925 7.705 17.322", "Si 3.539 11.551 7.873", "Si -3.813 5.776 9.159", "Si -1.892 1.928 10.518", "Si -1.929 3.853 11.878", "Si 7.695 7.703 13.239", "Si -0.001 1.929 14.599", "Si -5.775 5.780 15.960", "Si -5.775 7.705 17.321", "Si -4.161 7.701 7.873", "Si -3.813 9.626 9.159", "Si -1.892 5.777 10.518", "Si -1.929 7.702 11.878", "Si -0.004 3.854 13.239", "Si 0.000 5.779 14.599", "Si 1.924 1.930 15.960", "Si 1.924 3.855 17.322", "Si 3.538 3.851 7.873", "Si 3.886 5.776 9.159", "Si -1.892 9.627 10.518", "Si -1.929 11.552 11.878", "Si -0.004 7.703 13.239", "Si -0.001 9.629 14.599", "Si 1.924 5.780 15.961", "Si 1.924 7.705 17.322", "Si 3.538 7.701 7.873", "Si 3.886 9.626 9.159", "Si -1.892 13.477 10.518", "Si 5.770 7.702 11.878", "Si -0.004 11.553 13.239", "Si -0.001 13.478 14.599", "Si 1.924 9.629 15.960", "Si 1.924 11.555 17.322", "Si -0.311 7.701 7.873", "Si 0.037 9.626 9.159", "Si 1.957 5.777 10.518", "Si 1.921 7.703 11.878", "Si 3.845 3.854 13.239", "Si 3.849 5.779 14.600", "Si -1.925 9.629 15.961", "Si -1.925 11.555 17.322", "Si -0.311 11.551 7.873", "Si 0.037 13.476 9.159", "Si 1.957 9.627 10.518", "Si 1.921 11.552 11.878", "Si 3.845 7.703 13.239", "Si 3.849 9.629 14.600", "Si 5.774 5.780 15.960", "Si 5.774 7.705 17.322", "H 5.915 7.701 7.670", "H -7.444 7.701 6.500", "H 0.256 3.851 6.500", "H -1.784 3.851 7.670", "H -3.594 3.851 6.500", "H 2.065 11.551 7.670", "H -3.594 7.701 6.500", "H -5.634 7.701 7.670", "H 2.065 3.851 7.670", "H -3.594 11.551 6.500", "H 4.105 7.701 6.500", "H 2.065 7.701 7.670", "H 0.256 7.701 6.500", "H -1.784 7.701 7.670", "H 0.256 11.551 6.500", "H -1.784 11.551 7.670", "Si 0.000 0.006 18.683", "Si 0.000 1.931 20.044", "Si -5.773 5.782 21.406", "Si -5.771 7.707 22.766", "Si -3.847 3.858 24.129", "Si -3.846 5.784 25.489", "Si -1.915 1.934 26.848", "Si -1.909 3.861 28.206", "Si 0.001 15.401 29.560", "Si 0.000 3.856 18.683", "Si 0.001 5.781 20.044", "Si 1.926 1.932 21.404", "Si 1.927 3.857 22.764", "Si -3.847 7.709 24.129", "Si -3.844 9.634 25.490", "Si -1.916 5.784 26.846", "Si -1.918 7.703 28.215", "Si 0.007 3.853 29.586", "Si -3.850 3.856 18.682", "Si -3.849 5.780 20.043", "Si -1.924 1.932 21.406", "Si -1.923 3.858 22.767", "Si 0.003 0.008 24.125", "Si 0.005 1.933 25.485", "Si -5.773 5.782 26.847", "Si -5.772 7.709 28.203", "Si 3.857 11.541 29.546", "Si -3.850 7.705 18.682", "Si -3.849 9.631 20.043", "Si -1.925 5.781 21.404", "Si -1.924 7.706 22.765", "Si 0.003 3.859 24.126", "Si 0.006 5.784 25.487", "Si 1.930 1.936 26.847", "Si 1.927 3.855 28.216", "Si -3.851 7.690 29.564", "Si 3.850 3.856 18.683", "Si 3.850 5.782 20.043", "Si -1.925 9.632 21.405", "Si -1.925 11.558 22.765", "Si 0.000 7.708 24.125", "Si -0.004 9.632 25.486", "Si 1.925 5.785 26.858", "Si 1.925 7.717 28.214", "Si 3.853 3.867 29.574", "Si 3.849 7.706 18.683", "Si 3.850 9.631 20.044", "Si 5.774 5.783 21.405", "Si 5.774 7.708 22.768", "Si -0.002 11.558 24.127", "Si 0.000 13.483 25.488", "Si 1.916 9.636 26.847", "Si 1.917 11.558 28.210", "Si 3.849 7.732 29.575", "Si 0.000 7.706 18.683", "Si 0.000 9.631 20.044", "Si 1.926 5.783 21.405", "Si 1.926 7.709 22.766", "Si 3.850 3.858 24.127", "Si 3.846 5.782 25.489", "Si -1.922 9.635 26.859", "Si -1.921 11.568 28.214", "Si 0.005 7.715 29.582", "Si 0.000 11.556 18.683", "Si 0.001 13.481 20.045", "Si 1.926 9.633 21.405", "Si 1.926 11.557 22.768", "Si 3.849 7.710 24.131", "Si 3.851 9.636 25.495", "Si 5.770 5.785 26.845", "Si 5.772 7.707 28.208", "Si -0.003 11.584 29.586", "Si -0.026 1.907 30.930", "Si 1.952 13.450 32.328", "Si -5.702 7.692 33.640", "Si -3.805 3.866 35.079", "Si -3.688 5.878 36.308", "Si 0.020 5.785 30.943", "Si -5.782 9.588 32.236", "Si 1.932 3.808 33.561", "Si -3.766 7.810 35.014", "Si -3.224 9.709 36.348", "Si -3.864 5.743 30.907", "Si 5.778 9.621 32.353", "Si -1.896 3.865 33.688", "Si -7.620 7.648 34.977", "Si 0.213 1.956 36.176", "Si -3.842 9.621 30.907", "Si -1.943 5.735 32.245", "Si -1.926 7.652 33.565", "Si 0.083 3.948 34.993", "Si 0.628 5.841 36.339", "Si 3.851 5.810 30.923", "Si -1.924 9.634 32.275", "Si -1.957 11.607 33.585", "Si -0.029 7.664 34.933", "Si -0.787 9.536 36.165", "Si 3.867 9.655 30.955", "Si 5.760 5.849 32.297", "Si 5.735 7.719 33.777", "Si -0.129 11.524 35.057", "Si -0.045 13.456 36.441", "Si 0.006 9.655 30.932", "Si 1.953 5.812 32.312", "Si 1.931 7.794 33.654", "Si 3.827 3.830 34.933", "Si 3.072 5.700 36.180", "Si 0.013 13.511 30.965", "Si 1.931 9.691 32.297", "Si 1.902 11.555 33.764", "Si 3.755 7.747 35.186", "Si 3.790 9.749 36.647", "Pt 0.093 6.270 38.673", "Pt 3.129 5.503 41.977", "Pt -2.775 11.153 42.594", "Pt 1.738 3.977 39.508", "Si 2.109 6.350 39.981", "Si 3.740 4.859 38.265", "Si -4.591 10.529 41.111", "Pt -3.806 10.092 38.690", "Pt -0.753 9.310 41.949", "Pt 1.087 7.320 42.585", "Pt -2.132 7.778 39.494", "Si -1.748 10.164 39.949", "Si -0.088 8.738 38.258", "Si -0.755 6.728 41.108", "Si 6.038 9.318 37.501", "Pt -2.739 3.463 39.058", "Pt 0.606 2.972 42.001", "Pt -5.290 8.627 42.569", "Pt -0.483 1.854 39.667", "Si -0.611 4.237 40.066", "Si 1.564 1.822 38.108", "Si -7.222 8.011 41.266", "Si 2.033 13.358 37.536", "Pt -6.547 7.315 39.065", "Pt -3.389 6.690 41.875", "Pt -1.451 4.789 42.484", "Si -4.453 7.938 39.997", "Si -2.215 5.683 38.151", "Si -3.489 4.249 41.149", "Pt 2.264 8.470 38.983", "Pt 5.771 8.152 41.946", "Pt -0.234 13.695 42.609", "Pt 4.494 6.758 39.697", "Si 4.357 9.133 40.195", "Si 6.459 7.060 38.195", "Si -2.095 13.064 41.233", "Pt -1.598 12.302 38.996", "Pt 1.892 11.986 41.955", "Pt 3.638 9.868 42.587", "Pt 0.654 10.643 39.713", "Si 0.496 13.011 40.188", "Si 2.595 11.126 38.342", "Si 1.773 9.237 41.227", "Si 1.165 4.891 43.258", "Pt -0.154 6.008 44.914", "Pt 3.211 5.586 47.955", "Pt -2.737 11.175 48.561", "Pt 1.944 4.250 45.627", "Si 1.220 4.907 49.340", "Si 1.852 6.658 46.273", "Si 3.841 4.803 44.258", "Si -4.641 10.587 47.260", "Pt -0.097 6.026 50.924", "Pt 1.828 4.101 51.614", "Si 1.853 6.643 52.270", "Si 3.778 4.718 50.268", "Si -2.737 8.671 43.203", "Pt -3.993 9.844 44.934", "Pt -0.635 9.436 47.956", "Pt 1.109 7.326 48.557", "Pt -1.909 8.081 45.610", "Si -2.631 8.755 49.337", "Si -2.002 10.489 46.275", "Si -0.016 8.648 44.250", "Si -0.800 6.741 47.256", "Pt -3.946 9.876 50.924", "Pt -2.021 7.951 51.614", "Si -1.996 10.492 52.270", "Si -0.071 8.567 50.268", "Si -1.404 2.366 43.216", "Pt -2.714 3.455 44.885", "Pt 0.645 3.017 47.959", "Pt -5.308 8.605 48.561", "Pt -0.613 1.698 45.609", "Si -1.346 2.341 49.339", "Si -0.722 4.101 46.263", "Si 1.294 2.256 44.241", "Si -7.219 8.039 47.262", "Pt -2.663 3.460 50.924", "Pt -0.738 1.535 51.614", "Si -0.713 4.076 52.270", "Si 1.212 2.151 50.268", "Si -5.297 6.191 43.237", "Pt -6.585 7.283 44.915", "Pt -3.208 6.861 47.957", "Pt -1.457 4.755 48.557", "Pt -4.468 5.541 45.592", "Si -5.197 6.188 49.341", "Si -4.574 7.943 46.271", "Si -2.571 6.098 44.188", "Si -3.363 4.194 47.247", "Pt -6.513 7.309 50.924", "Pt -4.588 5.385 51.614", "Si -4.563 7.926 52.270", "Si -2.638 6.001 50.268", "Si 3.737 7.454 43.221", "Pt 2.404 8.555 44.925", "Pt 5.777 8.159 47.954", "Pt -0.178 13.740 48.551", "Pt 4.525 6.826 45.604", "Si 3.786 7.479 49.333", "Si 4.422 9.238 46.248", "Si 6.399 7.413 44.230", "Si -2.083 13.161 47.250", "Pt 2.470 8.593 50.924", "Pt 4.395 6.668 51.614", "Si 4.420 9.209 52.270", "Si 6.345 7.284 50.268", "Si -0.152 11.267 43.215", "Pt -1.460 12.380 44.933", "Pt 1.931 12.009 47.949", "Pt 3.676 9.900 48.542", "Pt 0.671 10.666 45.599", "Si -0.060 11.325 49.337", "Si 0.550 13.070 46.258", "Si 2.553 11.247 44.225", "Si 1.770 9.313 47.250", "Pt -1.380 12.442 50.924", "Pt 0.545 10.517 51.614", "Si 0.570 13.059 52.270", "Si 2.495 11.134 50.268"], "doped": ["Si 7.388 7.701 7.734", "Si 0.037 1.927 9.020", "Si -5.739 5.776 10.379", "Si -5.766 7.701 11.739", "Si 3.861 11.551 13.100", "Si -3.827 5.777 14.460", "Si -1.899 1.927 15.821", "Si -1.891 3.852 17.182", "Si -0.311 3.851 7.734", "Si 0.037 5.776 9.020", "Si -5.739 9.626 10.379", "Si 1.933 3.852 11.739", "Si -3.839 7.702 13.100", "Si -3.827 9.626 14.460", "Si -1.899 5.777 15.821", "Si -1.891 7.701 17.181", "Si 3.539 11.551 7.734", "Si -3.813 5.776 9.020", "Si -1.890 1.927 10.379", "Si -1.917 3.852 11.739", "Si 7.710 7.701 13.099", "Si 0.022 1.927 14.460", "Si -5.750 5.777 15.821", "Si -5.742 7.702 17.182", "Si -4.161 7.701 7.734", "Si -3.813 9.626 9.020", "Si -1.890 5.776 10.379", "Si -1.917 7.701 11.739", "Si 0.011 3.852 13.099", "Si 0.022 5.777 14.460", "Si 1.950 1.927 15.821", "Si 1.958 3.852 17.182", "Si 3.538 3.851 7.734", "Si 3.886 5.776 9.020", "Si -1.890 9.626 10.379", "Si -1.917 11.551 11.739", "Si 0.011 7.702 13.099", "Si 0.022 9.626 14.460", "Si 1.950 5.777 15.821", "Si 1.958 7.702 17.182", "Si 3.538 7.701 7.734", "Si 3.886 9.626 9.020", "Si -1.890 13.476 10.379", "Si 5.783 7.701 11.739", "Si 0.011 11.551 13.099", "Si 0.022 13.476 14.460", "Si 1.950 9.627 15.821", "Si 1.958 11.551 17.182", "Si -0.311 7.701 7.734", "Si 0.037 9.626 9.020", "Si 1.960 5.776 10.380", "Si 1.933 7.701 11.739", "Si 3.861 3.852 13.100", "Si 3.872 5.777 14.460", "Si -1.900 9.627 15.821", "Si -1.891 11.552 17.182", "Si -0.311 11.551 7.734", "Si 0.037 13.476 9.020", "Si 1.960 9.626 10.379", "Si 1.933 11.551 11.739", "Si 3.861 7.702 13.100", "Si 3.872 9.626 14.460", "Si 5.800 5.777 15.820", "Si 5.808 7.701 17.181", "H 5.915 7.701 7.532", "H -7.444 7.701 6.361", "H 0.256 3.851 6.361", "H -1.784 3.851 7.531", "H -3.594 3.851 6.361", "H 2.065 11.551 7.531", "H -3.594 7.701 6.361", "H -5.634 7.701 7.531", "H 2.065 3.851 7.531", "H -3.594 11.551 6.361", "H 4.105 7.701 6.361", "H 2.065 7.701 7.531", "H 0.256 7.701 6.361", "H -1.784 7.701 7.531", "H 0.256 11.551 6.361", "H -1.784 11.551 7.531", "Si 0.036 0.002 18.543", "Si 0.044 1.927 19.904", "Si -5.726 5.777 21.265", "Si -5.716 7.703 22.625", "Si -3.792 3.852 23.989", "Si -3.783 5.777 25.349", "Si -1.848 1.928 26.708", "Si -1.836 3.856 28.065", "Si 0.077 15.399 29.427", "Si 0.036 3.852 18.544", "Si 0.044 5.777 19.905", "Si 1.973 1.927 21.262", "Si 1.982 3.851 22.623", "Si -3.791 7.704 23.990", "Si -3.781 9.629 25.353", "Si -1.848 5.776 26.701", "Si -1.841 7.695 28.068", "Si 0.076 3.848 29.455", "Si -3.813 3.852 18.542", "Si -3.805 5.777 19.903", "Si -1.878 1.927 21.266", "Si -1.870 3.852 22.626", "Si 0.061 0.003 23.983", "Si 0.070 1.928 25.344", "Si -5.708 5.775 26.708", "Si -5.700 7.702 28.064", "Si 3.932 11.534 29.404", "Si -3.814 7.701 18.542", "Si -3.805 9.626 19.902", "Si -1.879 5.777 21.265", "Si -1.871 7.701 22.626", "Si 0.061 3.852 23.983", "Si 0.071 5.777 25.343", "Si 1.994 1.930 26.710", "Si 1.996 3.849 28.081", "Si -3.770 7.684 29.415", "Si 3.886 3.853 18.542", "Si 3.894 5.778 19.903", "Si -1.879 9.626 21.264", "Si -1.871 11.552 22.625", "Si 0.057 7.702 23.984", "Si 0.061 9.626 25.345", "Si 1.989 5.777 26.718", "Si 1.999 7.707 28.075", "Si 3.935 3.869 29.426", "Si 3.886 7.702 18.542", "Si 3.895 9.626 19.902", "Si 5.820 5.778 21.266", "Si 5.828 7.703 22.629", "Si 0.059 11.549 23.981", "Si 0.071 13.474 25.338", "Si 1.982 9.628 26.710", "Si 1.988 11.551 28.073", "Si 3.944 7.701 29.413", "Si 0.036 7.702 18.543", "Si 0.044 9.627 19.904", "Si 1.973 5.778 21.265", "Si 1.981 7.704 22.626", "Si 3.907 3.852 23.987", "Si 3.910 5.775 25.350", "Si -1.854 9.630 26.718", "Si -1.842 11.566 28.070", "Si 0.079 7.704 29.443", "Si 0.036 11.552 18.544", "Si 0.044 13.477 19.905", "Si 1.973 9.626 21.263", "Si 1.982 11.550 22.624", "Si 3.905 7.704 23.993", "Si 3.914 9.630 25.356", "Si 5.848 5.775 26.692", "Si 5.859 7.691 28.054", "Si 0.072 11.577 29.455", "Si 0.056 1.904 30.805", "Si 2.040 13.460 32.178", "Si -5.577 7.737 33.469", "Si -3.717 3.894 34.939", "Si -3.651 5.886 36.226", "Si 0.097 5.781 30.814", "Si -5.671 9.618 32.074", "Si 2.034 3.807 33.452", "Si -3.682 7.826 34.922", "Si -3.156 9.726 36.285", "Si -3.776 5.743 30.763", "Si 5.852 9.616 32.227", "Si -1.800 3.867 33.566", "Si -7.514 7.741 34.753", "Si 0.251 1.970 36.106", "Si -3.744 9.623 30.745", "Si -1.864 5.734 32.119", "Si -1.858 7.646 33.453", "Si 0.176 3.945 34.881", "Si 0.666 5.836 36.262", "Si 3.929 5.800 30.794", "Si -1.851 9.622 32.145", "Si -1.872 11.589 33.462", "Si 0.033 7.653 34.829", "Si -0.700 9.530 36.073", "Si 3.981 9.619 30.774", "Si 5.837 5.839 32.174", "Si 5.781 7.713 33.654", "Si 0.092 11.376 34.751", "Si 0.454 13.379 35.849", "Si 0.084 9.642 30.795", "Si 2.031 5.801 32.189", "Si 1.997 7.777 33.537", "Si 3.913 3.846 34.854", "Si 3.100 5.689 36.141", "Si 0.088 13.509 30.833", "Si 2.058 9.617 32.094", "Si 2.081 11.481 33.501", "Si 3.787 7.744 35.104", "Si 3.790 9.804 36.500", "Pt 0.094 6.264 38.598", "Pt 3.118 5.527 42.003", "Pt -2.827 11.127 42.625", "Pt 1.709 3.932 39.486", "Si 2.110 6.264 39.958", "Si 3.675 4.847 38.303", "Si -4.593 10.488 41.080", "Pt -3.817 10.051 38.639", "Pt -0.773 9.317 41.942", "Pt 1.047 7.320 42.583", "Pt -2.162 7.722 39.438", "Si -1.706 10.036 39.868", "Si -0.075 8.714 38.197", "Si -0.772 6.729 41.081", "Si 6.026 9.541 37.411", "Pt -2.748 3.470 39.037", "Pt 0.618 2.991 42.005", "Pt -5.306 8.611 42.564", "Pt -0.427 1.892 39.663", "Si -0.626 4.277 40.070", "Si 1.584 1.774 38.042", "Si -7.225 7.994 41.257", "Si 2.076 13.389 37.498", "Pt -6.611 7.273 39.025", "Pt -3.405 6.685 41.862", "Pt -1.470 4.794 42.476", "Si -4.486 7.878 39.959", "Si -2.198 5.650 38.090", "Si -3.517 4.270 41.128", "Pt 2.208 8.412 39.047", "Pt 5.774 8.192 41.941", "Pt -0.251 13.699 42.624", "Pt 4.496 6.785 39.748", "Si 4.293 9.161 40.195", "Si 6.382 7.509 38.490", "Si -2.134 13.046 41.295", "Pt -1.707 12.193 39.153", "Pt 1.854 11.970 41.937", "Pt 3.618 9.882 42.575", "Pt 0.667 10.639 39.657", "Si 0.420 12.989 40.180", "Si 2.598 11.107 38.256", "Si 1.734 9.248 41.242", "Si 1.155 4.902 43.266", "Pt -0.176 6.004 44.920", "Pt 3.200 5.584 47.959", "Pt -2.744 11.176 48.557", "Pt 1.913 4.242 45.640", "Si 1.212 4.904 49.339", "Si 1.840 6.657 46.269", "Si 3.811 4.795 44.276", "Si -4.652 10.584 47.262", "Pt -0.097 6.026 50.924", "Pt 1.828 4.101 51.614", "Si 1.853 6.643 52.271", "Si 3.778 4.718 50.268", "Si -2.754 8.667 43.203", "Pt -4.024 9.830 44.941", "Pt -0.649 9.432 47.955", "Pt 1.102 7.328 48.552", "Pt -1.926 8.078 45.612", "Si -2.642 8.749 49.334", "Si -2.023 10.483 46.272", "Si -0.037 8.646 44.251", "Si -0.811 6.740 47.257", "Pt -3.946 9.876 50.924", "Pt -2.021 7.951 51.614", "Si -1.996 10.492 52.271", "Si -0.071 8.567 50.268", "Si -1.402 2.388 43.210", "Pt -2.727 3.456 44.880", "Pt 0.631 3.007 47.964", "Pt -5.312 8.604 48.562", "Pt -0.630 1.693 45.604", "Si -1.356 2.333 49.339", "Si -0.738 4.096 46.268", "Si 1.278 2.249 44.236", "Si -7.228 8.042 47.260", "Pt -2.663 3.460 50.924", "Pt -0.738 1.535 51.614", "Si -0.713 4.076 52.271", "Si 1.212 2.151 50.268", "Si -5.327 6.184 43.216", "Pt -6.598 7.276 44.916", "Pt -3.223 6.849 47.954", "Pt -1.464 4.754 48.558", "Pt -4.486 5.531 45.577", "Si -5.210 6.180 49.338", "Si -4.594 7.930 46.272", "Si -2.589 6.102 44.180", "Si -3.374 4.198 47.243", "Pt -6.513 7.309 50.924", "Pt -4.588 5.385 51.614", "Si -4.563 7.926 52.271", "Si -2.638 6.001 50.268", "Si 3.735 7.474 43.214", "Pt 2.388 8.556 44.917", "Pt 5.760 8.152 47.952", "Pt -0.180 13.746 48.552", "Pt 4.503 6.823 45.602", "Si 3.779 7.477 49.333", "Si 4.407 9.239 46.244", "Si 6.378 7.416 44.229", "Si -2.092 13.168 47.254", "Pt 2.470 8.593 50.924", "Pt 4.395 6.668 51.614", "Si 4.420 9.209 52.271", "Si 6.345 7.284 50.268", "Si -0.196 11.269 43.208", "Pt -1.480 12.378 44.939", "Pt 1.912 12.000 47.942", "Pt 3.670 9.906 48.538", "Pt 0.653 10.662 45.594", "Si -0.071 11.321 49.335", "Si 0.531 13.068 46.255", "Si 2.530 11.246 44.217", "Si 1.760 9.317 47.247", "Pt -1.380 12.442 50.924", "Pt 0.545 10.517 51.614", "Si 0.570 13.059 52.271", "Si 2.495 11.134 50.268", "Cl 6.190 5.612 36.723"]}, "notes_on_the_results": {"warnings": ["At the interface r²SCAN puts Cl 0.17 eV lower in place of Pt, so the main values aren't those of its lowest site.", "In r²SCAN the Fermi level of the clean cell lies at or past a band edge of Si. Carriers then limit the shift, which depends on the method's gap and the slab's thickness.", "Inside PtSi, r²SCAN puts Cl 1.49 eV lower in place of Si, so the main value from there isn't counted from its lowest site."]}, "run_times": ["r²SCAN relaxation in our DFT code, 58 runs (313 to 314 atoms): 429 to 2,599 s each on 16 vCPUs (AMD EPYC).", "search of the dopant's sites with the learned potential PET-MAD (313 atoms): 2,042 s on 16 vCPUs (Intel Xeon).", "r²SCAN single point in our DFT code, 12 runs (2 to 314 atoms): 3 to 389 s each on 16 vCPUs (AMD EPYC).", "r²SCAN relaxation in our DFT code, 5 runs (313 to 314 atoms): 465 to 3,002 s each on 32 vCPUs (AMD EPYC).", "run in our DFT code that needed a larger machine (313 atoms): 796 s on 16 vCPUs (AMD EPYC).", "r²SCAN single point in our DFT code, 12 runs (313 to 314 atoms): 369 to 602 s each on 32 vCPUs (AMD EPYC).", "HSE06 single point in our DFT code, 10 runs (313 to 314 atoms): 331 to 550 s each on 60 vCPUs (AMD EPYC, Intel Xeon).", "HSE06 single point in our DFT code (2 atoms): 7 s on 16 vCPUs (AMD EPYC).", "HSE06 single point in our DFT code (8 atoms): 70 s on 16 vCPUs (AMD EPYC).", "r²SCAN band edges of a bulk crystal in our DFT code, 2 runs (2 atoms): 5 s each on 16 vCPUs (AMD EPYC).", "HSE06 band edges of a bulk crystal in our DFT code (2 atoms): 7 s on 16 vCPUs (AMD EPYC)."]}